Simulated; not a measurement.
{"formula": "SrLaGa3O7", "space_group": "Cmm2", "property": "band gap", "method": {"name": "HSE06, without phonons or spin–orbit coupling, but for the values that name the coupling", "program": "dft"}, "values": {"band_gap_eV": 5.04, "gap_type": "direct", "valence_top_at": "Γ", "conduction_bottom_at": "Γ", "least_direct_gap_eV": 5.04, "band_gap_with_spin_orbit_eV": 5.04}, "structure": {"cell": {"a": 11.395, "b": 11.372, "c": 5.336}, "sites": [["Sr", "4e", 0, 0.1616, 0], ["La", "4d", 0.3364, 0, 0.0173], ["Ga", "4c", 0.25, 0.25, 0.51], ["Ga", "4d", 0.144, 0, 0.4751], ["Ga", "4e", 0, 0.3565, 0.5426], ["O", "2a", 0, 0, 0.3273], ["O", "2b", 0, 0.5, 0.7067], ["O", "4d", 0.1485, 0, 0.8119], ["O", "4e", 0, 0.3683, 0.205], ["O", "8f", 0.1264, 0.2918, 0.7114], ["O", "8f", 0.2158, 0.1241, 0.305]], "relaxed_in": "r²SCAN", "starting_structure": "a calculated one from the Alexandria database"}, "ground_state": {"method": "r²SCAN", "program": "dft", "energy_above_hull_meV_per_atom": 0, "band_gap_eV": 3.98, "magnetic_order": "none"}, "notes_on_the_results": {"notes": ["Spin–orbit coupling doesn't change the gap in r²SCAN on this structure, and so is taken not to change HSE06's."], "on_the_method": {"known_error": "In our tests on crystals other than halides to which it gave 4 to 6 eV, HSE06 missed 14 measured band gaps by 0.4 eV on average, nearly always too narrow, and 28 edges of absorption by as much, either way."}}, "run_times": {"this_property": ["HSE06 single point with band energies (24 atoms, 16 k-points, bands at 1 k-point): 31 s on 16 vCPUs (AMD EPYC).", "r²SCAN+SOC single point with band energies (24 atoms, 24 k-points, with a search for the band edges over many further k-points): 78 s on 16 vCPUs (AMD EPYC).", "Together these used 29 vCPU-minutes.", "Of these, the runs added for a study of the band edges with spin–orbit coupling (methods run: r²SCAN+SOC) used 21 vCPU-minutes.", "A calculation may also rest on runs that weren't added for it."]}}